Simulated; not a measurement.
{"formula": "BaSrAuO3", "space_group": "C2/m", "property": "dielectric response", "method": {"name": "PBEsol perturbation theory, at 0 K", "program": "dft", "known_error": "In our tests of PBEsol on magnetic insulators, nearly all with a U, the electronic permittivity was typically 17% above the measured one (17 crystals, whose mean errors ran from 5 to 40%), and the static one typically 15% off, mostly too high, and at worst by about 43% (19, many measured at room temperature)."}, "notes": ["The values leave out spin–orbit coupling.", "The remaining notes are on the crystal's structure and ground state.", "The ground state leaves out spin–orbit coupling, which may narrow its gap.", "r²SCAN can choose the wrong magnetic order, or give one to a crystal that really has none."], "caution": "The crystal's structure or ground state is in some doubt; see the notes after the results.", "structure": {"cell": {"a": 13.445, "b": 4.377, "c": 7.283, "beta": 105.53}, "sites": [["Ba", "4i", 0.1453, 0, 0.0747], ["Sr", "4i", 0.1467, 0, 0.5709], ["Au", "4i", 0.4982, 0, 0.7342], ["O", "4i", 0.0005, 0, 0.2682], ["O", "4i", 0.3375, 0, 0.6582], ["O", "4i", 0.3421, 0, 0.1844]], "relaxed_in": "r²SCAN", "starting_structure": "a calculated one from the Alexandria database"}, "values": {"static_permittivity": null, "electronic_permittivity": null, "ionic_permittivity": null, "refractive_index": null, "principal_refractive_indices": null, "birefringence": null, "reflectance_below_the_gap": null, "electronic_polarisability_Å3_per_formula_unit": null, "static_permittivity_tensor": null, "electronic_permittivity_tensor": null, "born_charges_e": null, "infrared_active_frequencies_cm-1": null, "permittivity_that_each_adds": null, "other_optical_frequencies_cm-1": null, "highest_polar_longitudinal_frequency_cm-1": null}, "ground_state": {"method": "r²SCAN", "program": "dft", "energy_above_hull_meV_per_atom": 78, "magnetic_order": "antiferromagnetic", "kind_of_order_is_decided_in_this_method": false}, "notes_on_the_results": {"notes": ["No permittivity is given. In r²SCAN the gap is under 0.3 eV, so the crystal was relaxed again in PBEsol. These results are for that crystal, and the structure that is given is the one from which it began. The new cell is 2.5% smaller. In PBEsol the crystal has no gap, so it screens a steady field completely.", "The remaining notes are on the crystal's structure and ground state.", "The magnetic order is undecided, since the lowest states are too close to rank with confidence.", "In r²SCAN, a gap as narrow as this crystal's is often half the real one, or less."]}, "run_times": {"this_property": ["PBEsol single point (24 atoms, 24 k-points, spin-polarised): 4.2 min on 4 vCPUs (Intel Xeon).", "PBEsol single point, 4 runs: from 20 s (12 atoms, 504 k-points) to 96 s (24 atoms, 245 k-points, spin-polarised) on 16 vCPUs, summing to 3.4 min.", "PBEsol relaxation (24 atoms, 112 k-points, 6 steps): 30 s on 16 vCPUs (Intel Xeon).", "PBEsol single point with band energies (12 atoms, 264 k-points, bands at 610 k-points): 21 s on 16 vCPUs (Intel Xeon).", "Together these used 84 vCPU-minutes."]}}